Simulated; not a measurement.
{"formula": "TlZnAsO4", "space_group": "P2_1", "property": "electric field gradients and quadrupole couplings", "method": {"name": "r²SCAN", "program": "dft", "known_error": "In our tests on 74 crystals, 83 quadrupole couplings of various elements lay typically 10% from the measured ones, and within 25% four times in five, though small ones can be far off."}, "notes": ["The gradients are for atoms at rest. Vzz is the tensor's principal value of largest size. A coupling is the size of eQVzz/h, for the isotope's tabulated quadrupole moment Q (Stone, IAEA, INDC(NDS)-0833, 2021). A site's number counts its element's sites in the structure's order.", "Spin–orbit coupling is left out, which can move the gradients at and beside Tl. In our tests it moved some heavy elements' by next to nothing, and Bi's in Bi₂Se₃ by over half.", "We haven't compared a gradient at Tl1 and Tl2 with measurement, so the known error doesn't cover it.", "The remaining notes are on the crystal's structure and ground state.", "The gap in r²SCAN is typically 20 to 30% too narrow, by our tests.", "With spin–orbit coupling a gap in r²SCAN is usually too narrow, so it needn't be nearer the real one than the gap without."], "caution": "Some of these results are doubtful; see the notes after them.", "structure": {"cell": {"a": 8.949, "b": 5.645, "c": 8.924, "beta": 91.25}, "sites": [["Tl", "2a", 0.0023, 0, 0.3243], ["Tl", "2a", 0.4972, 0.9659, 0.1874], ["Zn", "2a", 0.172, 0.9521, 0.9268], ["Zn", "2a", 0.3218, 0.4826, 0.4012], ["As", "2a", 0.19, 0.4561, 0.0647], ["As", "2a", 0.313, 0.9817, 0.6009], ["O", "2a", 0.0209, 0.4902, 0.9776], ["O", "2a", 0.1713, 0.3922, 0.2483], ["O", "2a", 0.1799, 0.8779, 0.716], ["O", "2a", 0.2772, 0.2717, 0.5661], ["O", "2a", 0.2853, 0.2378, 0.9782], ["O", "2a", 0.2854, 0.7117, 0.0415], ["O", "2a", 0.3015, 0.8231, 0.44], ["O", "2a", 0.4821, 0.9533, 0.6875]], "relaxed_in": "r²SCAN", "starting_structure": "a calculated one from the Materials Project"}, "values": {"sites": {"Tl1": {"Vzz_1e21_V_per_m2": -7.22, "asymmetry": 0.84}, "Tl2": {"Vzz_1e21_V_per_m2": 4.74, "asymmetry": 0.65}, "Zn1": {"Vzz_1e21_V_per_m2": -2.14, "asymmetry": 0.54, "isotope": "67Zn", "quadrupole_coupling_size_MHz": 6.32, "highest_NQR_line_MHz": 1.8}, "Zn2": {"Vzz_1e21_V_per_m2": -1.97, "asymmetry": 0.5, "isotope": "67Zn", "quadrupole_coupling_size_MHz": 5.8, "highest_NQR_line_MHz": 1.66}, "As1": {"Vzz_1e21_V_per_m2": 1.96, "asymmetry": 0.17, "Vzz_axis": "at 55° to its shortest bond (to O)", "isotope": "75As", "quadrupole_coupling_size_MHz": 14.7, "highest_NQR_line_MHz": 7.39}, "As2": {"Vzz_1e21_V_per_m2": -0.84, "asymmetry": 0.82, "Vzz_axis": "at 26° to its shortest bond (to O)", "isotope": "75As", "quadrupole_coupling_size_MHz": 6.33, "highest_NQR_line_MHz": 3.5}, "O1": {"Vzz_1e21_V_per_m2": 12.6, "asymmetry": 0.63, "isotope": "17O", "quadrupole_coupling_size_MHz": 7.81, "highest_NQR_line_MHz": 2.2}, "O2": {"Vzz_1e21_V_per_m2": 12.5, "asymmetry": 0.43, "isotope": "17O", "quadrupole_coupling_size_MHz": 7.74, "highest_NQR_line_MHz": 2.24}, "O3": {"Vzz_1e21_V_per_m2": 12.6, "asymmetry": 0.45, "isotope": "17O", "quadrupole_coupling_size_MHz": 7.79, "highest_NQR_line_MHz": 2.26}, "O4": {"Vzz_1e21_V_per_m2": 13.3, "asymmetry": 0.27, "isotope": "17O", "quadrupole_coupling_size_MHz": 8.24, "highest_NQR_line_MHz": 2.44}, "O5": {"Vzz_1e21_V_per_m2": 11.8, "asymmetry": 0.44, "isotope": "17O", "quadrupole_coupling_size_MHz": 7.32, "highest_NQR_line_MHz": 2.12}, "O6": {"Vzz_1e21_V_per_m2": 12.0, "asymmetry": 0.41, "isotope": "17O", "quadrupole_coupling_size_MHz": 7.42, "highest_NQR_line_MHz": 2.16}, "O7": {"Vzz_1e21_V_per_m2": 12.9, "asymmetry": 0.32, "isotope": "17O", "quadrupole_coupling_size_MHz": 7.97, "highest_NQR_line_MHz": 2.34}, "O8": {"Vzz_1e21_V_per_m2": 12.7, "asymmetry": 0.31, "isotope": "17O", "quadrupole_coupling_size_MHz": 7.86, "highest_NQR_line_MHz": 2.32}}}, "ground_state": {"method": "r²SCAN", "program": "dft", "energy_above_hull_meV_per_atom": 0, "magnetic_order": "none"}, "notes_on_the_results": {"notes": ["By Löwdin's projections, As1's p orbital along the axis of Vzz holds 0.66 electrons, and the two across it 0.68 each on average; As2's p orbital along the axis of Vzz holds 0.67 electrons, and the two across it 0.67 each on average. These counts move charge from anions to cations, so they compare only between sites with like neighbours, and to about 0.03 electron. In our tests an imbalance of under 0.2 electron followed the gradient poorly.", "Where the asymmetry is near 1, Vzz's sign and axis say little."]}, "run_times": {"this_property": ["r²SCAN single point with electric field gradients (28 atoms, 90 k-points): 28 s on 16 vCPUs (AMD EPYC).", "r²SCAN single point (28 atoms, 90 k-points): 37 s on 16 vCPUs (AMD EPYC).", "Together these used 17 vCPU-minutes."]}}